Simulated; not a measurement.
{"formula": "Sc6As2TeS3", "space_group": "C2/m", "property": "orbital make-up of the electronic states", "method": {"name": "r²SCAN, with Löwdin's projections of the states", "program": "our DFT code", "known_error": "In our tests on 61 crystals, our DFT code and VASP agreed within 0.05 eV on a centre and 1 point on a share nine times in ten, but another choice of orbitals often changes a share by 10 to 60% of itself, and typically moves a centre by 0.1 eV, or by 0.3 for an early metal's d and 0.7 for a metal's p."}, "notes": ["Our DFT code projects the states on free atoms' orbitals, made orthogonal by Löwdin's method, and our own script averages over energy, so counts and shares are approximate.", "A shell's centre is the mean energy of the middle 80% of its filled states, over all its element's atoms, and its marks are the means around their 10% and 90% points. Its count includes its share of the bonds, so a formally empty shell has one too.", "Energies are from the Fermi level, and states are counted down to −17 eV. A shell may have gaps between its marks, so its centre is a mean and needn't be a level. Weight in a distant band can pull a mark far out, and the centre too.", "Densities of states are of both spins, and are converged to about 5%, except beside narrow peaks and in dips. Those at the Fermi level are averaged over about 0.1 eV, so beside a steep edge they take in its tail.", "The rest of the states lies in shells that aren't named, such as most elements' outer s, or in no orbital, as between the atoms. Most metals' empty p shells aren't projected on, so their neighbours' counts and shares take in part of that weight.", "The d shell of Sc is wide enough to take in part of the neighbours' states, so its weight in the filled states and at the Fermi level can be too high.", "These states are calculated without spin–orbit coupling, which would split Te 5p."], "structure": {"cell": {"a": 16.688, "b": 3.818, "c": 7.689, "beta": 103.25}, "sites": [["Sc", "4i", 0.1671, 0, 0.5833], ["Sc", "4i", 0.1782, 0, 0.091], ["Sc", "4i", 0.5003, 0, 0.2831], ["As", "4i", 0.3333, 0, 0.6674], ["Te", "2a", 0, 0, 0], ["S", "2c", 0, 0, 0.5], ["S", "4i", 0.3364, 0, 0.1677]], "relaxed_in": "r²SCAN", "starting_structure": "a calculated one from the Alexandria database"}, "values": {"filled_shells": {"Sc 3d": {"electrons_per_atom": 1.9, "centre_eV": -3.31, "lower_mark_eV": null, "upper_mark_eV": -0.3}, "As 4s": {"electrons_per_atom": 1.6, "centre_eV": -11.59, "lower_mark_eV": -12.0, "upper_mark_eV": -10.7}, "As 4p": {"electrons_per_atom": 4.1, "centre_eV": -3.42, "lower_mark_eV": -5.3, "upper_mark_eV": -2.3}, "Te 5s": {"electrons_per_atom": 1.7, "centre_eV": -12.77, "lower_mark_eV": -13.1, "upper_mark_eV": -11.5}, "Te 5p": {"electrons_per_atom": 4.6, "centre_eV": -4.28, "lower_mark_eV": -6.2, "upper_mark_eV": -2.6}, "S 3p": {"electrons_per_atom": 4.8, "centre_eV": -5.52, "lower_mark_eV": -6.6, "upper_mark_eV": -4.1}}, "states_at_the_fermi_level_per_eV_per_atom": 0.39, "mean_states_per_eV_per_atom_in_ranges_from_the_fermi_level": {"−1.5 to 0 eV": 0.22, "−0.3 to 0 eV": 0.35, "0 to 0.3 eV": 0.51, "0 to 1.5 eV": 0.92}, "shares_at_the_fermi_level_percent": {"Sc 3d": 86, "As 4p": 3, "S 3p": 3, "Te 5p": 1, "the rest": 7}, "states_at_the_fermi_level_per_eV_per_atom_of_its_element": {"Sc 3d": 0.68, "As 4s": 0.003, "As 4p": 0.067, "Te 5s": 0.003, "Te 5p": 0.07, "S 3p": 0.04}}, "ground_state": {"method": "r²SCAN", "program": "our DFT code", "energy_above_hull_meV_per_atom": 54, "magnetic_order": "none"}, "notes_on_the_results": {"notes": ["Part of Sc 3d lies far down, among the s bands, which pull its lower mark down to −8.7 eV, so that isn't given as a value.", "Within 1.5 eV of the Fermi level the density of states, per eV and atom and averaged over about 0.1 eV, is highest (1.74) at the upper end of that range. Within 1.5 eV of the Fermi level it is lowest (0.055) at the lower end of that range."]}, "run_times": {"this_property": ["Our DFT code, r²SCAN single point with density of states (12 atoms, 500 k-points, 2,916-point k-mesh for the density of states): 69 s on 16 vCPUs (AMD EPYC)."]}}